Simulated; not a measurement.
{"reaction": "AlH2(tBu) → AlH2 + tBu", "what": "Loss of tBu from (tert-butyl)dihydridoaluminium as a radical, in the gas", "ligands": {"tBu": "tert-butyl"}, "about": "Each species is calculated as one uncharged molecule in vacuum, in its lowest form found, whatever its form in a real solid, liquid or vapour. Molecules are chosen to fill series, and some have never been made.", "series": ["Loss of tBu from MH2(tBu) as a radical, in the gas", "Loss of X from AlH2X as a radical, in the gas", "Loss of tBu from Al(tBu)Z2 as a radical, in the gas"], "method": {"program": "The DFT code, in Gaussian basis sets, with all electrons and scalar relativity (X2C).", "structures": "Shapes, conformers and spins were searched with the learned potential OrbMol-v2. The lowest few of each spin were then relaxed in PBE0-D3(BJ), which also gave the harmonic vibrations. That used x2c-TZVPPall on C and H, and the energies' basis on other atoms.", "energies": "Single points on those structures, each with a search for lower electronic states, in x2c-TZVPPall (quadruple zeta from K on) with added diffuse functions, and with no counterpoise correction. Open shells are unrestricted, and so is a singlet where that lowers it. Each species has the spin that is lowest in ωB97M-V, which is the main method. ωB97M(2) is a double hybrid.", "CCSD(T)": "On restricted Hartree–Fock orbitals, in x2c-TZVPPall, plus MP2's change on going to x2c-QZVPPall with added diffuse functions. Hf to Hg instead have cc-pwCVTZ-PP and cc-pwCVQZ-PP, with core potentials. The valence is correlated, with any shells just under it, and the rest is frozen. It isn't extrapolated to a complete basis.", "thermal_terms": "An ideal gas at 1 bar, of rigid rotors with PBE0-D3(BJ)'s unscaled harmonic vibrations. The entropy of modes under about 100 cm⁻¹ is damped by Grimme's formula. Only one conformer counts, so entropies and free energies of floppy molecules are rough. All the methods share these terms, and the spin–orbit shift.", "charges_and_bond_orders": "Intrinsic charges and spin populations come from the DFT code's own form of intrinsic atomic orbitals, and bond orders are Wiberg–Mayer indices in similar orbitals.", "spin_orbit_coupling": "Only degenerate radicals' first-order lowering is counted, from their PBE0 orbitals, or for a free atom from the DFT code's built-in PBE atom."}, "check_against_measurements": "This reaction counts as unchecked, as the check had too few cases like it. On 36 measured main-group bond enthalpies (nearly all to H, halogens or alkyls, and none of them to Ga or In), ωB97M-V is off by a mean of 10 kJ/mol (3.1%), and passes the marks that were set beforehand.", "check_of_the_search": "Of 139 random reactions that were searched again, with 2.5 times the effort and other random starts, 0 of 263 species and 2 of 32 saddles came out over 4 kJ/mol lower. The largest fall in a barrier was 41 kJ/mol (13%). The reaction enthalpies moved by a mean of 0.1 kJ/mol (0.04%). That leaves out 1 whose repeat hadn't ended.", "products_less_reactants": {"enthalpy_at_298_K_kJ_per_mol": {"ωB97M-V": 293.3, "PBE0-D3(BJ)": 264.5, "r²SCAN-D4": 251.2, "ωB97M(2)": 293.2, "CCSD(T)": 288.2}, "agreement": "The 5 values agree on its sign. They span 42 kJ/mol, or 14% of ωB97M-V's.", "its_parts_kJ_per_mol": {"ωB97M-V electronic energy": 305.3, "spin–orbit shift": 0.0, "PBE0-D3(BJ) zero-point energy": -16.5, "heating to 298 K": 4.4}, "PBE0-D3(BJ)_entropy_at_298_K_J_per_mol_K": 165, "ωB97M-V_Gibbs_energy_at_1_bar_kJ_per_mol": {"298 K": 244, "500 K": 210, "700 K": 177}, "D3(BJ)_dispersion's_part_of_PBE0's_value_kJ_per_mol": 9.8}, "the_broken_bond_in_PBE0-D3(BJ)": {"ligand": "tBu", "distances_Å": {"Al–C": 1.975}, "bond_order": 0.78, "relaxed_force_constant_N_per_m": 204, "ligand's_intrinsic_charge_e": -0.35, "ligand's_Bader_charge_e": -0.74, "electronic_energy_to_part_the_unrelaxed_fragments_kJ_per_mol": 315, "their_relaxation_afterwards_kJ_per_mol": {"the rest": 0, "the ligand": -39}}, "ceilings_on_the_rate": {"method": "A rough ceiling, as no path was searched: the equilibrium constant, times the rate at which the two products would rejoin if every collision of hard spheres 5 Å across did so, and at most kT/h. A barrier to rejoining, a change of spin or the need to line up makes the real rate lower, perhaps by powers of ten. It's the forward rate alone, in the high-pressure limit, so a small molecule at a reactor's pressure can be far slower, and a surface far faster. The rates aren't checked against measurements, and an error of 10 kJ/mol changes one 8-fold at 300 °C. The methods share their entropies, whose error can be tenfold too, and isn't in the spread.", "200 °C": {"log10_of_the_rate_per_s": {"ωB97M-V": -13.7, "PBE0-D3(BJ)": -10.6, "r²SCAN-D4": -9.1, "ωB97M(2)": -13.7, "CCSD(T)": -13.2}, "spread_across_methods_in_powers_of_ten": 4.6, "in_ωB97M-V": {"set_by": "the products' parting", "ΔH_kJ_per_mol": 292, "log10_of_the_prefactor_of_exp(−ΔH/RT)_per_s": 18.5}}, "300 °C": {"log10_of_the_rate_per_s": {"ωB97M-V": -8.1, "PBE0-D3(BJ)": -5.5, "r²SCAN-D4": -4.3, "ωB97M(2)": -8.1, "CCSD(T)": -7.7}, "spread_across_methods_in_powers_of_ten": 3.8, "in_ωB97M-V": {"set_by": "the products' parting", "ΔH_kJ_per_mol": 291, "log10_of_the_prefactor_of_exp(−ΔH/RT)_per_s": 18.4}}, "400 °C": {"log10_of_the_rate_per_s": {"ωB97M-V": -4.2, "PBE0-D3(BJ)": -2.0, "r²SCAN-D4": -0.9, "ωB97M(2)": -4.2, "CCSD(T)": -3.8}, "spread_across_methods_in_powers_of_ten": 3.3, "in_ωB97M-V": {"set_by": "the products' parting", "ΔH_kJ_per_mol": 290, "log10_of_the_prefactor_of_exp(−ΔH/RT)_per_s": 18.3}}}, "species": [{"species": "AlH2(tBu)", "name": "(tert-butyl)dihydridoaluminium", "formula": "C4H11Al", "spin": "singlet", "starts_relaxed": {"by the learned potential": 24, "by DFT, until clearly higher": 1}, "in_PBE0-D3(BJ)": {"bonds_to_the_centre": [{"ligand": "H", "count": 2, "distances_Å": {"Al–H": 1.592}, "bond_order": 0.92, "relaxed_force_constant_N_per_m": 204, "ligand's_intrinsic_charge_e": -0.23}, {"ligand": "tBu", "count": 1, "distances_Å": {"Al–C": 1.975}, "bond_order": 0.78, "relaxed_force_constant_N_per_m": 204, "ligand's_intrinsic_charge_e": -0.35}], "angles_degrees": {"C–Al–H": [120, 121], "H–Al–H": [120]}, "centre's_charge_e": {"intrinsic": 0.81, "Bader": 2.23}, "dipole_moment_D": 0.65, "highest_filled_level_eV": -6.94, "orbital_gap_eV": 5.57, "zero_point_energy_kJ_per_mol": 349.1, "entropy_at_298_K_J_per_mol_K": 361, "strongest_harmonic_infrared_bands_[cm⁻¹,km/mol]": [[592, 189], [780, 307], [1893, 438], [2993, 67], [2998, 76]], "atoms_Å": "Al 0.000 0.000 0.000; H 0.034 -0.437 1.530; H -0.514 -1.027 -1.101; C 2.223 1.544 -0.654; C 0.711 1.766 -0.528; C 0.162 2.234 -1.871; C 0.453 2.825 0.539; H 2.721 2.481 -0.941; H 2.678 1.221 0.288; H 2.476 0.806 -1.423; H 0.651 3.167 -2.183; H 0.328 1.498 -2.663; H -0.913 2.432 -1.829; H 0.829 2.523 1.520; H -0.613 3.046 0.649; H 0.951 3.767 0.273"}}, {"species": "AlH2", "name": "aluminium dihydride", "formula": "H2Al", "spin": "doublet", "⟨S²⟩_in_ωB97M-V": 0.751, "starts_relaxed": {"by the learned potential": 8, "by DFT, until clearly higher": 3}, "in_PBE0-D3(BJ)": {"bonds_to_the_centre": [{"ligand": "H", "count": 2, "distances_Å": {"Al–H": 1.601}, "bond_order": 0.94, "relaxed_force_constant_N_per_m": 193, "ligand's_intrinsic_charge_e": -0.22}], "angles_degrees": {"H–Al–H": [118]}, "centre's_charge_e": {"intrinsic": 0.43, "Bader": 1.45}, "centre's_intrinsic_spin_population": 0.88, "dipole_moment_D": 0.42, "highest_filled_level_eV": -5.61, "orbital_gap_eV": 3.4, "zero_point_energy_kJ_per_mol": 26.5, "entropy_at_298_K_J_per_mol_K": 214, "strongest_harmonic_infrared_bands_[cm⁻¹,km/mol]": [[760, 200], [1815, 93], [1857, 324]], "atoms_Å": "Al 0.000 0.000 0.000; H -0.313 0.909 1.281; H 1.532 -0.259 -0.386"}}, {"species": "tBu", "name": "tert-butyl radical", "formula": "C4H9", "smiles": "C[C](C)C", "spin": "doublet", "⟨S²⟩_in_ωB97M-V": 0.754}], "run_times": ["search over shapes, conformers and spins, with the learned potential OrbMol-v2, 3 runs (3 to 16 atoms): 9 to 41 s each on 4 vCPUs (AMD EPYC).", "PBE0-D3(BJ) relaxations and vibrations, in the DFT code, 3 runs (3 to 16 atoms): 16 to 122 s each on 4 vCPUs (AMD EPYC).", "single points in four functionals, with PBE0's charges and bond orders, in the DFT code, 3 runs (3 to 16 atoms): 10 to 89 s each on 4 vCPUs (AMD EPYC).", "CCSD(T) in a triple-zeta basis, and MP2 in a quadruple-zeta one, in the DFT code (16 atoms): 48 s on 16 vCPUs (AMD EPYC).", "CCSD(T) in a triple-zeta basis, and MP2 in a quadruple-zeta one, in the DFT code (3 atoms): 10 s on 4 vCPUs (AMD EPYC).", "CCSD(T) in a triple-zeta basis, and MP2 in a quadruple-zeta one, in the DFT code (13 atoms): 83 s on 8 vCPUs (AMD EPYC).", "PBE0-D3(BJ) single points of the two unrelaxed fragments, in the DFT code (3 atoms): 6 s on 4 vCPUs (AMD EPYC)."]}